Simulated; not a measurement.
{"material": "amorphous P₀.₈Hf₀.₂O₁.₇₅N₀.₄₄ on GaN", "family": "amorphous insulators on GaN and silicon carbide", "design": {"channel": "GaN", "host": "P", "guest": "Hf", "share": 0.2, "nitrogen": 0.2}, "what": "one cell of amorphous P₀.₈Hf₀.₂O₁.₇₅N₀.₄₄", "formula": "Hf7N16O60P28", "method": "Quenched from the melt with the learned potential PET-MAD, which also gave the vibrations, and relaxed with its cell in r²SCAN (our DFT code). The gap with vibrations is from one snapshot, so its difference from the gap at rest is noisy. A gap is at Γ. It passes over one filled level for every 20 anions, and up to as many empty ones that are spread over fewer than ten atoms. The optical permittivity is from r²SCAN in VASP.", "check_against_measurements": {"summary": "Barriers for holes were compared with 18 photoemission values from three groups, mostly of simple oxides on GaN. A change of insulator within one group's values was 0.63 eV off, against 1.03 eV for predicting no change, but among the metal oxides alone it was hardly better than predicting no change. Barriers for electrons failed the same check (1.6 eV off, no better than no change), and oxynitrides, the interface's own dipole and the other properties are unchecked.", "properties": {"barrier for holes": {"bar": "missed, with an error in a change of 0.63 eV, where 0.5 was allowed and predicting no change gives 1.03", "least_change_taken_as_resolved": "0.65 eV"}}, "failed": {"barrier for electrons": "an error in a change of 1.63 eV, against a bar of 0.50 and 1.60 for predicting no change"}}, "known_limit": "Against 12 measured cases on GaN and SiC, ten of this method's conduction edges were within about 0.8 eV, as often high as low. MgO's was about 3 eV too low, and that of an oxide of Al and Ti 1.5 eV too high. So a change in the barrier for electrons between insulators was no better than predicting none.", "caveats": ["By our own rule, a cell is partly crystallised if its cations' strongest Bragg peak is over half a perfect crystal's. Glassy ones have 0.15 to 0.4 of it, and some lie between.", "The hybrid's gaps of these glasses can miss those of real films by about 2 eV either way. Silica's is 9.9 eV against a measured 8.9 (Afanas'ev and Stesmans, 2000), and MgO's barriers on GaN are 2.3 eV for holes and 0.1 for electrons, against a measured 1.2 and 2.8 (Supardan and colleagues, 2019)."], "quench_ps": 14.1, "partly_crystallised": false, "density_g_cm3": 3.018, "optical_permittivity_zz": 2.469, "gap_ev": {"r2scan": 4.437, "hse06": 5.513, "dielectric_dependent_pbe0": 7.775, "dielectric_dependent_pbe0_with_vibrations": 7.72}, "cations": {"Hf": {"anions_around": 6.143, "median_bond_angstrom": 2.085}, "P": {"anions_around": 3.929, "median_bond_angstrom": 1.568}}, "largest_force_left_ev_angstrom": 0.028, "structure_from_learned_potential": {"lattice_angstrom": [[12.255, 0.0, 0.0], [0.0, 12.255, 0.0], [0.0, 0.0, 12.255]], "sites_fractional": [["O", 0.0932, 0.8552, 0.2996], ["O", 0.1975, 0.217, 0.2018], ["O", 0.7354, 0.2936, 0.5016], ["N", 0.5832, 0.4017, 0.6033], ["P", 0.502, 0.309, 0.8364], ["P", 0.6684, 0.1763, 0.501], ["Hf", 0.876, 0.0484, 0.4264], ["P", 0.8521, 0.8022, 0.9203], ["O", 0.5111, 0.1834, 0.8679], ["O", 0.0561, 0.4699, 0.448], ["N", 0.7063, 0.437, 0.1982], ["P", 0.4497, 0.6282, 0.69], ["O", 0.1771, 0.4051, 0.2897], ["O", 0.2636, 0.5195, 0.4321], ["O", 0.2317, 0.009, 0.2998], ["P", 0.224, 0.7944, 0.8644], ["Hf", 0.3187, 0.6595, 0.5052], ["O", 0.0079, 0.6055, 0.6886], ["O", 0.1665, 0.9504, 0.472], ["P", 0.5059, 0.2983, 0.6042], ["O", 0.7558, 0.098, 0.5408], ["P", 0.7329, 0.6741, 0.2009], ["O", 0.3976, 0.5482, 0.6106], ["P", 0.099, 0.6809, 0.6908], ["O", 0.4065, 0.3259, 0.5234], ["O", 0.0242, 0.0358, 0.3474], ["P", 0.8281, 0.4858, 0.1719], ["O", 0.1922, 0.7319, 0.4256], ["O", 0.3876, 0.8401, 0.4045], ["N", 0.8431, 0.6061, 0.2169], ["O", 0.484, 0.9092, 0.7437], ["O", 0.9513, 0.9458, 0.5408], ["N", 0.5626, 0.1871, 0.5752], ["P", 0.6209, 0.4933, 0.277], ["O", 0.3207, 0.3775, 0.1481], ["O", 0.7714, 0.9319, 0.3841], ["N", 0.2946, 0.7228, 0.9461], ["O", 0.8085, 0.3194, 0.8984], ["O", 0.2026, 0.6571, 0.6291], ["P", 0.8902, 0.411, 0.9379], ["P", 0.6173, 0.2093, 0.1137], ["P", 0.6766, 0.414, 0.5125], ["O", 0.8966, 0.3928, 0.2207], ["O", 0.4441, 0.2955, 0.7184], ["O", 0.3981, 0.6051, 0.8072], ["O", 0.6445, 0.6182, 0.29], ["O", 0.7882, 0.6364, 0.7209], ["N", 0.2796, 0.8617, 0.7718], ["P", 0.3139, 0.27, 0.4552], ["N", 0.8343, 0.4241, 0.818], ["P", 0.1661, 0.4451, 0.4143], ["P", 0.8046, 0.7584, 0.7147], ["O", 0.6531, 0.1428, 0.0065], ["O", 0.1308, 0.7163, 0.811], ["N", 0.6471, 0.4239, 0.3868], ["O", 0.9386, 0.855, 0.9974], ["O", 0.5057, 0.7477, 0.9081], ["P", 0.0887, 0.738, 0.3583], ["Hf", 0.6971, 0.5011, 0.7374], ["O", 0.0033, 0.392, 0.9671], ["O", 0.4683, 0.0516, 0.3654], ["P", 0.6835, 0.8766, 0.3133], ["P", 0.7484, 0.598, 0.9919], ["O", 0.0594, 0.8021, 0.638], ["N", 0.6475, 0.1639, 0.3708], ["O", 0.6077, 0.366, 0.8192], ["P", 0.5646, 0.0888, 0.2976], ["O", 0.4773, 0.7718, 0.2269], ["N", 0.6779, 0.6497, 0.0844], ["N", 0.533, 0.1497, 0.1889], ["P", 0.1277, 0.9683, 0.3541], ["P", 0.0589, 0.9194, 0.0118], ["O", 0.521, 0.9929, 0.9547], ["O", 0.6939, 0.8168, 0.7213], ["Hf", 0.5999, 0.8732, 0.8507], ["O", 0.5931, 0.8262, 0.3909], ["O", 0.3046, 0.1537, 0.4858], ["O", 0.0617, 0.6527, 0.2821], ["P", 0.4765, 0.7695, 0.3459], ["Hf", 0.4522, 0.4336, 0.0755], ["O", 0.567, 0.3141, 0.0684], ["Hf", 0.7727, 0.2993, 0.3018], ["P", 0.2522, 0.3162, 0.2339], ["P", 0.3794, 0.8635, 0.6919], ["O", 0.7395, 0.8494, 0.9453], ["O", 0.8549, 0.7775, 0.5946], ["N", 0.889, 0.8088, 0.7982], ["O", 0.8479, 0.6772, 0.9563], ["P", 0.4077, 0.6705, 0.9223], ["O", 0.4245, 0.3626, 0.9147], ["N", 0.4117, 0.7439, 0.6387], ["P", 0.9674, 0.8251, 0.556], ["N", 0.7373, 0.7983, 0.2319], ["N", 0.8258, 0.4907, 0.0317], ["O", 0.2063, 0.331, 0.4786], ["O", 0.6262, 0.9788, 0.2559], ["Hf", 0.3306, 0.9892, 0.4426], ["O", 0.5066, 0.4769, 0.229], ["O", 0.7554, 0.4899, 0.5679], ["O", 0.9889, 0.7623, 0.4477], ["O", 0.8757, 0.1921, 0.3611], ["O", 0.7305, 0.2214, 0.1646], ["O", 0.4345, 0.5784, 0.0042], ["O", 0.3547, 0.9411, 0.5963], ["P", 0.5872, 0.0877, 0.9121], ["O", 0.3435, 0.2938, 0.3335], ["O", 0.6613, 0.0416, 0.8261], ["O", 0.5708, 0.61, 0.7046], ["O", 0.46, 0.6615, 0.4083], ["O", 0.6787, 0.5682, 0.8953], ["N", 0.1488, 0.8732, 0.9408]]}, "structure_after_r2scan": {"lattice_angstrom": [[12.196, -0.01, 0.144], [-0.01, 12.208, 0.094], [0.144, 0.094, 12.201]], "sites_fractional": [["O", 0.1048, 0.8483, 0.29], ["O", 0.192, 0.2221, 0.2077], ["O", 0.7345, 0.2898, 0.5026], ["N", 0.5792, 0.399, 0.6035], ["P", 0.4992, 0.3103, 0.8394], ["P", 0.6659, 0.1727, 0.5018], ["Hf", 0.8774, 0.0465, 0.426], ["P", 0.8488, 0.8053, 0.9154], ["O", 0.5079, 0.1857, 0.8763], ["O", 0.0536, 0.4717, 0.4592], ["N", 0.7128, 0.4366, 0.1993], ["P", 0.4485, 0.6286, 0.6931], ["O", 0.1763, 0.4099, 0.2969], ["O", 0.2638, 0.5162, 0.4415], ["O", 0.2344, 0.0097, 0.2922], ["P", 0.2208, 0.799, 0.867], ["Hf", 0.3198, 0.6588, 0.5077], ["O", 0.008, 0.6041, 0.6992], ["O", 0.164, 0.9444, 0.4642], ["P", 0.5016, 0.2953, 0.6065], ["O", 0.7521, 0.0925, 0.5405], ["P", 0.7375, 0.6735, 0.1986], ["O", 0.3963, 0.5482, 0.6159], ["P", 0.0981, 0.6818, 0.6967], ["O", 0.3999, 0.3219, 0.5293], ["O", 0.0222, 0.0245, 0.3369], ["P", 0.8349, 0.4854, 0.168], ["O", 0.1928, 0.7274, 0.427], ["O", 0.3868, 0.8356, 0.403], ["N", 0.8489, 0.6065, 0.2104], ["O", 0.4833, 0.915, 0.7398], ["O", 0.9536, 0.9497, 0.5435], ["N", 0.5577, 0.1839, 0.5757], ["P", 0.6246, 0.4923, 0.2773], ["O", 0.3212, 0.3805, 0.1525], ["O", 0.7738, 0.9309, 0.3813], ["N", 0.2896, 0.728, 0.9504], ["O", 0.8065, 0.3169, 0.9], ["O", 0.2036, 0.6587, 0.6351], ["P", 0.8925, 0.4062, 0.9335], ["P", 0.6219, 0.2126, 0.112], ["P", 0.675, 0.4108, 0.5129], ["O", 0.9038, 0.3923, 0.2159], ["O", 0.4406, 0.2935, 0.7235], ["O", 0.3926, 0.608, 0.8114], ["O", 0.6514, 0.6167, 0.2924], ["O", 0.7867, 0.6378, 0.7186], ["N", 0.2793, 0.8631, 0.7712], ["P", 0.3091, 0.2673, 0.4599], ["N", 0.8353, 0.4213, 0.8151], ["P", 0.1638, 0.4452, 0.4232], ["P", 0.8015, 0.7605, 0.7112], ["O", 0.6562, 0.1445, 0.0052], ["O", 0.1273, 0.7211, 0.8158], ["N", 0.6454, 0.4203, 0.3873], ["O", 0.9332, 0.8606, 0.9911], ["O", 0.5016, 0.7505, 0.9069], ["P", 0.0922, 0.735, 0.3572], ["Hf", 0.6982, 0.4999, 0.7372], ["O", 0.0055, 0.3833, 0.9606], ["O", 0.4702, 0.0494, 0.3652], ["P", 0.6866, 0.8763, 0.3106], ["P", 0.7511, 0.5973, 0.9897], ["O", 0.0587, 0.8008, 0.6372], ["N", 0.6489, 0.1632, 0.3702], ["O", 0.6067, 0.3654, 0.8188], ["P", 0.5677, 0.089, 0.2965], ["O", 0.4819, 0.7702, 0.2252], ["N", 0.6804, 0.6478, 0.0845], ["N", 0.5355, 0.1523, 0.1887], ["P", 0.1299, 0.9634, 0.3447], ["P", 0.0513, 0.93, 0.0061], ["O", 0.5212, 0.9939, 0.9589], ["O", 0.69, 0.8181, 0.7179], ["Hf", 0.5962, 0.8768, 0.8485], ["O", 0.5945, 0.8246, 0.3894], ["O", 0.2996, 0.1491, 0.4875], ["O", 0.0633, 0.646, 0.287], ["P", 0.479, 0.7667, 0.3447], ["Hf", 0.4535, 0.4361, 0.0774], ["O", 0.5727, 0.3192, 0.0673], ["Hf", 0.7765, 0.298, 0.3013], ["P", 0.2495, 0.3196, 0.2395], ["P", 0.3805, 0.8655, 0.6896], ["O", 0.7347, 0.8497, 0.9422], ["O", 0.8544, 0.7788, 0.5902], ["N", 0.8857, 0.8135, 0.792], ["O", 0.8486, 0.6796, 0.951], ["P", 0.4025, 0.6735, 0.9248], ["O", 0.4226, 0.3666, 0.9185], ["N", 0.4144, 0.7453, 0.6391], ["P", 0.9691, 0.8276, 0.555], ["N", 0.7411, 0.7982, 0.2283], ["N", 0.8322, 0.491, 0.0275], ["O", 0.2001, 0.327, 0.4844], ["O", 0.6307, 0.9799, 0.2536], ["Hf", 0.3295, 0.987, 0.4379], ["O", 0.511, 0.4789, 0.2282], ["O", 0.7553, 0.4861, 0.5653], ["O", 0.9912, 0.7695, 0.4441], ["O", 0.8799, 0.1913, 0.3606], ["O", 0.7349, 0.223, 0.1628], ["O", 0.4294, 0.5824, 0.0093], ["O", 0.3541, 0.9412, 0.5917], ["P", 0.5872, 0.0899, 0.9142], ["O", 0.3408, 0.2943, 0.3377], ["O", 0.6595, 0.0472, 0.8235], ["O", 0.569, 0.6073, 0.7089], ["O", 0.4626, 0.6577, 0.4081], ["O", 0.6793, 0.5663, 0.8964], ["N", 0.147, 0.8824, 0.9417]]}, "run_times": ["r²SCAN and HSE06 on the channel's crystal in our DFT code (4 atoms): 11 s on 16 vCPUs (Intel Xeon).", "melt, quench and vibrations of the glass with PET-MAD, 6 runs (111 atoms): 1,717 to 2,786 s each on 4 vCPUs (AMD EPYC).", "r²SCAN relaxation of the glass in our DFT code, 4 runs (111 atoms): 376 to 580 s each on 16 vCPUs (AMD EPYC).", "levels of the glass in our DFT code, once with HSE06 and twice with dielectric-dependent PBE0, 4 runs (111 atoms): 298 to 375 s each on 16 vCPUs (AMD EPYC, Intel Xeon).", "r²SCAN relaxation of the glass in our DFT code, with no result, 2 runs: 558 to 807 s each on 16 vCPUs (AMD EPYC).", "melt and quench of the insulator on the channel with PET-MAD, 10 runs (291 atoms): 1,017 to 2,329 s each on 16 vCPUs (AMD EPYC).", "r²SCAN relaxation of the stack in our DFT code, 10 runs (381 atoms): 634 to 2,368 s each on 16 vCPUs (Intel Xeon)."]}